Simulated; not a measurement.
{"formula": "Y3Sc", "space_group": "P-6m2", "property": "magnetic ground state among collinear orders", "method": {"name": "r²SCAN", "program": "dft", "known_error": "On metals with no moment on V to Ni or in an f shell in our tests, it told rightly whether a magnet has a net moment or is an antiferromagnet in 4 of 7, gave moments to 7 of 18 that have no magnetic order, and made weak magnets' moments several times too large. Its competing phases and elements may have used any of our builds. Put on one zero, their energies agreed within 0.13 meV per atom in nine of ten, but about one magnetic run in fifty ended in another state."}, "notes": ["The moments are spins alone, and a site's is that within a sphere whose radius is about 0.4 of its atom's shortest bond.", "A label such as Y1 counts that element's sites, in the structure's order.", "The polarisation is averaged over about 0.1 eV.", "r²SCAN can give a metal moments that are too large, or that the real one lacks, and can choose the wrong order."], "caution": "Some of these results are doubtful; see the notes after them.", "structure": {"cell": {"a": 3.564, "c": 11.467}, "sites": [["Y", "1a", 0, 0, 0], ["Y", "2h", "1/3", "2/3", 0.2598], ["Sc", "1b", 0, 0, 0.5]], "relaxed_in": "r²SCAN", "starting_structure": "a calculated one from the Alexandria database"}, "values": {"magnetic_order": "ferromagnetic", "kind_of_order_is_decided_in_this_method": false, "net_moment_μB_per_formula_unit": 2.71, "magnetisation_T": 0.25, "site_moments_μB": {"Y1": 0.41, "Y2": 0.35, "Sc": 0.5}, "spin_polarisation_at_fermi_level_percent": 0, "list_of_orders": [{"order": "parallel spins", "energy_meV_per_magnetic_atom": 0}, {"order": "spins opposed in none of the Sc–Y2 pairs at 3.44 Å, none of the Y1–Y1 pairs at 3.56 Å, half of the Y1–Y2 pairs at 3.62 Å and half of the Sc–Y1 pairs at 5.73 Å", "energy_meV_per_magnetic_atom": 3.3}, {"order": "spins opposed in none of the Y1–Y1 pairs at 3.56 Å and half of the Y1–Y2 pairs at 3.62 Å (0.1 μB on Sc)", "energy_meV_per_magnetic_atom": 5.4}, {"order": "Sc opposed to Y (spins opposed in all of the Sc–Y2 pairs at 3.44 Å, none of the Y1–Y1 pairs at 3.56 Å, none of the Y1–Y2 pairs at 3.62 Å and all of the Sc–Y1 pairs at 5.73 Å) (0.4 μB on Sc)", "energy_meV_per_magnetic_atom": 7.6}]}, "ground_state": {"method": "r²SCAN", "program": "dft", "energy_above_hull_meV_per_atom": 40}, "notes_on_the_results": {"notes": ["By their coarse meshes of k-points, the list's energies can be several meV off.", "Another structure of this formula, one built by analogy with a form of Ho₃Sc, in space group P6_3/mmc, lies 18 meV per atom below the crystal.", "The magnetic order is undecided, since the lowest states are too close to rank with confidence. One of them has opposed spins and no net moment, and the values are for another.", "This is the lowest state found from 12 collinear starts. The list's distances and energies, per Y or Sc atom, are from rougher runs with fewer k-points, on the structure relaxed from parallel spins. With the two compared states relaxed and with the full k-points, the best other state (spins opposed in none of the Sc–Y2 pairs at 3.44 Å, none of Y1–Y1 at 3.56 Å, none of Y1–Y2 at 3.62 Å and half of Sc–Y1 at 5.73 Å) lies 2.4 meV per Y or Sc atom higher. The list leaves out further states, from +10.5 up."]}}